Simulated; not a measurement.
{"formula": "CuIn", "space_group": "C2/m", "property": "electric field gradients and quadrupole couplings", "method": {"name": "r²SCAN", "program": "dft", "known_error": "In our tests on 74 crystals, 83 quadrupole couplings of various elements lay typically 10% from the measured ones, and within 25% four times in five, though small ones can be far off."}, "notes": ["The gradients are for atoms at rest. Vzz is the tensor's principal value of largest size. A coupling is the size of eQVzz/h, for the isotope's tabulated quadrupole moment Q (Stone, IAEA, INDC(NDS)-0833, 2021). A site's number counts its element's sites in the structure's order.", "Spin–orbit coupling is left out, which can move the gradients at and beside In. In our tests it moved some heavy elements' by next to nothing, and Bi's in Bi₂Se₃ by over half."], "caution": "Some of these results are doubtful; see the notes after them.", "values": {"sites": {"Cu1": {"Vzz_1e21_V_per_m2": -2.0, "asymmetry": 0.44, "Vzz_axis": "along a", "isotope": "63Cu", "quadrupole_coupling_size_MHz": 10.7, "highest_NQR_line_MHz": 5.49}, "Cu2": {"Vzz_1e21_V_per_m2": -1.46, "asymmetry": 0.41, "Vzz_axis": "towards a neighbouring Cu", "isotope": "63Cu", "quadrupole_coupling_size_MHz": 7.77, "highest_NQR_line_MHz": 3.99}, "Cu3": {"Vzz_1e21_V_per_m2": -1.0, "asymmetry": 0.48, "Vzz_axis": "along its bonds to Cu and In", "isotope": "63Cu", "quadrupole_coupling_size_MHz": 5.31, "highest_NQR_line_MHz": 2.76}, "In1": {"Vzz_1e21_V_per_m2": -12.1, "asymmetry": 0.72, "isotope": "115In", "quadrupole_coupling_size_MHz": 225, "highest_NQR_line_MHz": 35.9}, "In2": {"Vzz_1e21_V_per_m2": -8.42, "asymmetry": 0.71, "isotope": "115In", "quadrupole_coupling_size_MHz": 157, "highest_NQR_line_MHz": 25.1}, "In3": {"Vzz_1e21_V_per_m2": 11.4, "asymmetry": 0.94, "isotope": "115In", "quadrupole_coupling_size_MHz": 213, "highest_NQR_line_MHz": 32.8}}}, "structure": {"cell": {"a": 12.679, "b": 4.436, "c": 7.406, "beta": 124.04}, "sites": [["Cu", "2a", 0, 0, 0], ["Cu", "4i", 0.116, 0, 0.7887], ["Cu", "4i", 0.2537, 0, 0.2231], ["In", "2d", 0, 0.5, 0.5], ["In", "4i", 0.1527, 0, 0.4553], ["In", "4i", 0.3767, 0, 0.9932]], "relaxed_in": "r²SCAN", "starting_structure": "a calculated one from the Open Quantum Materials Database"}, "ground_state": {"method": "r²SCAN", "program": "dft", "energy_above_hull_meV_per_atom": 27, "magnetic_order": "none"}, "notes_on_the_results": {"notes": ["By Löwdin's projections, Cu1's d orbitals hold 9.75 electrons, and dxy + dx²−y² − (dxz + dyz)/2 − dz² is 0.00, with z along the axis of Vzz; Cu2's d orbitals hold 9.76 electrons, and dxy + dx²−y² − (dxz + dyz)/2 − dz² is 0.00, with z along the axis of Vzz; Cu3's d orbitals hold 9.75 electrons, and dxy + dx²−y² − (dxz + dyz)/2 − dz² is +0.01, with z along the axis of Vzz. These counts move charge from anions to cations, so they compare only between sites with like neighbours, and to about 0.03 electron. A positive imbalance makes Vzz more positive, but uneven p orbitals, which aren't counted, often outweigh it.", "At In1, In2 and In3, a coarser mesh of k-points may change the gradient by up to a quarter, or by 0.04 × 10²¹ V/m² where it is small.", "Where the asymmetry is near 1, Vzz's sign and axis say little.", "The remaining notes are on the crystal's structure and ground state.", "The crystal lies 27 meV per atom above another structure of this formula, one from Alexandria in space group P6/mmm."]}, "run_times": {"this_property": ["r²SCAN single point with electric field gradients, 2 runs (10 atoms): 31 s (1,080 k-points) and 1.7 min (2,304 k-points) on 16 vCPUs (Intel Xeon).", "r²SCAN single point (10 atoms, 540 k-points): 46 s on 16 vCPUs (Intel Xeon).", "Together these used 47 vCPU-minutes."]}}